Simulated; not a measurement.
{"material": "amorphous Mg₀.₈Ti₀.₂O₀.₈₇N₀.₂₂ on GaSb", "family": "amorphous insulators on silicon, germanium and other cubic channels", "design": {"channel": "GaSb", "host": "Mg", "guest": "Ti", "share": 0.2, "nitrogen": 0.2}, "what": "one cell of amorphous Mg₀.₈Ti₀.₂O₀.₈₇N₀.₂₂", "formula": "Mg48Ti12N12O54", "method": "Quenched from the melt with the learned potential PET-MAD, which also gave the vibrations, and relaxed with its cell in r²SCAN (our DFT code). The gap with vibrations is from one snapshot, so its difference from the gap at rest is noisy. A gap is at Γ. It passes over one filled level for every 20 anions, and up to as many empty ones that are spread over fewer than ten atoms. The optical permittivity is from r²SCAN in VASP.", "check_against_measurements": {"summary": "This method failed its check, against internal photoemission from one group on 12 channels and photoemission from seven groups on silicon. Between channels, a change in the insulator's conduction edge over the channel's valence edge was 0.68 eV off (root mean square), where 0.5 was allowed and predicting no change gives 0.70. A change of insulator was 0.69 eV off for electrons, against 0.64, and 0.87 for holes, against 0.92. Without silica, both were about twice as far off as predicting no change. Against internal photoemission, the conduction edges of insulators other than silica lay 0.5 eV too low on silicon, on average, and 0.5 eV too high on germanium. Barriers for holes were 0.7 eV too high on average, and Al₂O₃'s and HfO₂'s on silicon 0.9 to 2.3 eV too high. Nine of the alloy channels weren't compared, SiGe among them. The channel's gap, which the barrier for electrons subtracts, is unchecked, as are the density, the permittivity and the bonds.", "properties": {}}, "caveats": ["By our own rule, a cell is partly crystallised if its cations' strongest Bragg peak is over half a perfect crystal's. Glassy ones have 0.15 to 0.4 of it, and some lie between.", "The hybrid's gaps of these glasses can miss those of real films by about 2 eV either way. Silica's is 9.9 eV against a measured 8.9 (Afanas'ev and Stesmans, 2000)."], "quench_ps": 13.8, "partly_crystallised": false, "density_g_cm3": 3.171, "optical_permittivity_zz": 3.669, "gap_ev": {"r2scan": 3.456, "hse06": 4.238, "dielectric_dependent_pbe0": 5.159, "dielectric_dependent_pbe0_with_vibrations": 4.945}, "cations": {"Mg": {"anions_around": 4.771, "median_bond_angstrom": 2.051}, "Ti": {"anions_around": 4.917, "median_bond_angstrom": 1.94}}, "largest_force_left_ev_angstrom": 0.033, "structure_from_learned_potential": {"lattice_angstrom": [[11.366, 0.0, 0.0], [0.0, 11.366, 0.0], [0.0, 0.0, 11.366]], "sites_fractional": [["O", 0.8732, 0.3561, 0.9523], ["Mg", 0.5431, 0.7132, 0.6675], ["O", 0.1271, 0.2218, 0.8451], ["Mg", 0.2575, 0.3059, 0.7696], ["O", 0.9815, 0.5961, 0.7128], ["O", 0.8862, 0.8372, 0.8024], ["O", 0.68, 0.0333, 0.4811], ["O", 0.8041, 0.151, 0.0412], ["Mg", 0.0334, 0.1787, 0.5041], ["Mg", 0.5732, 0.9167, 0.8595], ["O", 0.3231, 0.1009, 0.0654], ["O", 0.8184, 0.1428, 0.7764], ["N", 0.6497, 0.5321, 0.3265], ["O", 0.3352, 0.3715, 0.1514], ["Mg", 0.2818, 0.8101, 0.6626], ["O", 0.9336, 0.8693, 0.2417], ["Mg", 0.2268, 0.9522, 0.0849], ["N", 0.5543, 0.9933, 0.0231], ["Mg", 0.0542, 0.931, 0.5457], ["Mg", 0.8001, 0.1159, 0.3739], ["Mg", 0.9337, 0.7836, 0.0832], ["Mg", 0.2682, 0.0897, 0.4093], ["Mg", 0.8925, 0.7898, 0.3993], ["Mg", 0.3457, 0.5795, 0.5913], ["Mg", 0.1846, 0.6699, 0.383], ["Mg", 0.0986, 0.1497, 0.2381], ["O", 0.2057, 0.2578, 0.35], ["Mg", 0.7166, 0.8667, 0.5744], ["Mg", 0.3953, 0.8537, 0.4524], ["Mg", 0.6135, 0.6353, 0.991], ["O", 0.1791, 0.4688, 0.7951], ["O", 0.4704, 0.8862, 0.2964], ["O", 0.8549, 0.6422, 0.1491], ["N", 0.4701, 0.5386, 0.997], ["Mg", 0.2671, 0.2611, 0.032], ["O", 0.3646, 0.3306, 0.9057], ["O", 0.5997, 0.2546, 0.9156], ["O", 0.7136, 0.7754, 0.3966], ["O", 0.195, 0.9774, 0.8992], ["Mg", 0.9825, 0.1806, 0.7441], ["Ti", 0.0673, 0.8835, 0.8477], ["O", 0.3393, 0.8086, 0.0443], ["N", 0.066, 0.7658, 0.9566], ["O", 0.6114, 0.7499, 0.1272], ["Mg", 0.764, 0.2459, 0.8946], ["Mg", 0.4243, 0.2844, 0.2695], ["Mg", 0.621, 0.9168, 0.3685], ["Mg", 0.4109, 0.0296, 0.2121], ["O", 0.4685, 0.3689, 0.4201], ["Mg", 0.8454, 0.4913, 0.7155], ["O", 0.41, 0.3997, 0.6809], ["O", 0.9748, 0.0273, 0.875], ["O", 0.0147, 0.5195, 0.9877], ["Ti", 0.1316, 0.4005, 0.3911], ["O", 0.1104, 0.8251, 0.6993], ["Ti", 0.0949, 0.9012, 0.2901], ["O", 0.996, 0.3518, 0.4603], ["O", 0.8727, 0.6135, 0.4288], ["Ti", 0.9113, 0.2674, 0.114], ["Mg", 0.3324, 0.3432, 0.5277], ["O", 0.9593, 0.3563, 0.718], ["Mg", 0.5686, 0.4023, 0.5892], ["Mg", 0.8251, 0.3301, 0.4981], ["Mg", 0.6262, 0.1575, 0.0645], ["O", 0.9171, 0.1638, 0.2478], ["O", 0.7396, 0.4515, 0.5836], ["Ti", 0.8195, 0.9791, 0.8492], ["O", 0.0649, 0.0119, 0.1219], ["Mg", 0.0798, 0.4658, 0.6429], ["O", 0.3671, 0.1324, 0.7644], ["O", 0.1698, 0.7715, 0.2242], ["O", 0.4343, 0.134, 0.3498], ["O", 0.0751, 0.8057, 0.422], ["O", 0.2262, 0.2305, 0.5963], ["O", 0.0692, 0.0722, 0.6443], ["Mg", 0.5715, 0.1845, 0.4461], ["O", 0.2298, 0.5589, 0.0452], ["N", 0.3011, 0.9845, 0.5643], ["O", 0.0942, 0.518, 0.2794], ["Mg", 0.0887, 0.1106, 0.9719], ["Mg", 0.3549, 0.5002, 0.8399], ["Ti", 0.5017, 0.5333, 0.3798], ["O", 0.7114, 0.264, 0.3821], ["Mg", 0.8838, 0.0191, 0.1488], ["O", 0.0791, 0.0459, 0.3984], ["O", 0.7635, 0.5794, 0.9191], ["N", 0.7355, 0.6901, 0.6433], ["O", 0.8614, 0.1663, 0.5428], ["Ti", 0.718, 0.6076, 0.5027], ["Mg", 0.47, 0.998, 0.654], ["Mg", 0.9325, 0.7466, 0.6525], ["O", 0.8906, 0.8758, 0.5483], ["Mg", 0.4074, 0.755, 0.8902], ["Mg", 0.4408, 0.7675, 0.1807], ["Mg", 0.5033, 0.3586, 0.0098], ["Mg", 0.7534, 0.7218, 0.8163], ["O", 0.5643, 0.2882, 0.1599], ["O", 0.8021, 0.902, 0.0133], ["N", 0.2123, 0.4814, 0.5048], ["Mg", 0.1137, 0.4516, 0.1185], ["Mg", 0.0389, 0.3699, 0.8805], ["Ti", 0.3662, 0.526, 0.1186], ["N", 0.5939, 0.2117, 0.6298], ["Mg", 0.1928, 0.7194, 0.0667], ["N", 0.851, 0.4092, 0.1734], ["N", 0.5299, 0.584, 0.5316], ["Ti", 0.2333, 0.0859, 0.6704], ["Ti", 0.661, 0.9089, 0.1036], ["O", 0.2455, 0.9892, 0.2633], ["Mg", 0.9176, 0.5357, 0.285], ["Mg", 0.3636, 0.0313, 0.9087], ["O", 0.5865, 0.7455, 0.8607], ["O", 0.7104, 0.9984, 0.2312], ["Ti", 0.8623, 0.5077, 0.0322], ["Mg", 0.4908, 0.2546, 0.7802], ["O", 0.3659, 0.6623, 0.7474], ["O", 0.4015, 0.6132, 0.2572], ["Mg", 0.7119, 0.6786, 0.2512], ["Mg", 0.0828, 0.6127, 0.8532], ["Mg", 0.6874, 0.3702, 0.2538], ["O", 0.4148, 0.9032, 0.7961], ["N", 0.0803, 0.273, 0.086], ["O", 0.2984, 0.7248, 0.5064], ["Ti", 0.7234, 0.1125, 0.6349], ["O", 0.5302, 0.8585, 0.564], ["N", 0.6891, 0.9707, 0.7381]]}, "structure_after_r2scan": {"lattice_angstrom": [[11.585, 0.086, -0.117], [0.086, 11.48, 0.075], [-0.117, 0.075, 10.919]], "sites_fractional": [["O", 0.869, 0.3703, 0.9293], ["Mg", 0.5531, 0.7357, 0.6401], ["O", 0.1376, 0.2074, 0.8547], ["Mg", 0.2561, 0.2954, 0.7664], ["O", 0.9739, 0.583, 0.7147], ["O", 0.8842, 0.8353, 0.7982], ["O", 0.6793, 0.0446, 0.4807], ["O", 0.8076, 0.1663, 0.0392], ["Mg", 0.0328, 0.1776, 0.5165], ["Mg", 0.5775, 0.9025, 0.8535], ["O", 0.3174, 0.0888, 0.0719], ["O", 0.8185, 0.136, 0.7857], ["N", 0.6505, 0.543, 0.3329], ["O", 0.3232, 0.3799, 0.1511], ["Mg", 0.2667, 0.7974, 0.6673], ["O", 0.9374, 0.8845, 0.2301], ["Mg", 0.2543, 0.9337, 0.129], ["N", 0.5542, 0.0005, 0.0059], ["Mg", 0.0596, 0.9264, 0.5479], ["Mg", 0.7959, 0.1278, 0.3733], ["Mg", 0.9253, 0.79, 0.0746], ["Mg", 0.2642, 0.0978, 0.4322], ["Mg", 0.8897, 0.7975, 0.3849], ["Mg", 0.3425, 0.5743, 0.597], ["Mg", 0.1812, 0.6725, 0.3738], ["Mg", 0.0946, 0.1609, 0.2422], ["O", 0.2136, 0.262, 0.3452], ["Mg", 0.7374, 0.8808, 0.5639], ["Mg", 0.3565, 0.8651, 0.4424], ["Mg", 0.6161, 0.6271, 0.9764], ["O", 0.1709, 0.4499, 0.7986], ["O", 0.5051, 0.906, 0.2397], ["O", 0.8583, 0.6464, 0.1467], ["N", 0.4703, 0.5366, 0.9962], ["Mg", 0.2619, 0.2524, 0.03], ["O", 0.3626, 0.3207, 0.9095], ["O", 0.6011, 0.2622, 0.9236], ["O", 0.7198, 0.8064, 0.3653], ["O", 0.1989, 0.9706, 0.8569], ["Mg", 0.9808, 0.1661, 0.7598], ["Ti", 0.0568, 0.8764, 0.8365], ["O", 0.3447, 0.809, 0.0345], ["N", 0.0609, 0.765, 0.952], ["O", 0.6151, 0.747, 0.1058], ["Mg", 0.7587, 0.2526, 0.8896], ["Mg", 0.4115, 0.2935, 0.2791], ["Mg", 0.6036, 0.9271, 0.3804], ["Mg", 0.4154, 0.0499, 0.2272], ["O", 0.4675, 0.3795, 0.4242], ["Mg", 0.8537, 0.4695, 0.7559], ["O", 0.4047, 0.3968, 0.6845], ["O", 0.9751, 0.0173, 0.8941], ["O", 0.0171, 0.5187, 0.9903], ["Ti", 0.1335, 0.4006, 0.3899], ["O", 0.0966, 0.8054, 0.6891], ["Ti", 0.0916, 0.9103, 0.2897], ["O", 0.9989, 0.3533, 0.4583], ["O", 0.8717, 0.6207, 0.4293], ["Ti", 0.9116, 0.2728, 0.1141], ["Mg", 0.3314, 0.3355, 0.5308], ["O", 0.9644, 0.3363, 0.7113], ["Mg", 0.5679, 0.4091, 0.6078], ["Mg", 0.8343, 0.33, 0.5226], ["Mg", 0.6341, 0.1602, 0.0772], ["O", 0.9198, 0.1656, 0.2482], ["O", 0.7458, 0.456, 0.607], ["Ti", 0.8173, 0.9736, 0.8541], ["O", 0.1004, 0.0139, 0.1402], ["Mg", 0.0718, 0.4545, 0.6404], ["O", 0.3762, 0.1171, 0.766], ["O", 0.177, 0.7873, 0.2149], ["O", 0.4323, 0.1455, 0.3734], ["O", 0.0724, 0.8034, 0.4153], ["O", 0.2267, 0.2146, 0.5972], ["O", 0.0642, 0.0632, 0.6547], ["Mg", 0.5775, 0.2034, 0.4502], ["O", 0.2332, 0.568, 0.03], ["N", 0.2779, 0.9695, 0.5803], ["O", 0.0962, 0.5251, 0.2771], ["Mg", 0.1111, 0.0835, 0.9748], ["Mg", 0.3387, 0.4907, 0.8458], ["Ti", 0.504, 0.5408, 0.3864], ["O", 0.7181, 0.2794, 0.3929], ["Mg", 0.8651, 0.0274, 0.1437], ["O", 0.0874, 0.051, 0.3976], ["O", 0.7668, 0.5786, 0.9067], ["N", 0.7334, 0.7096, 0.6219], ["O", 0.8632, 0.1623, 0.5475], ["Ti", 0.7263, 0.5961, 0.5093], ["Mg", 0.451, 0.991, 0.6475], ["Mg", 0.9349, 0.7344, 0.6374], ["O", 0.8995, 0.8783, 0.5395], ["Mg", 0.4112, 0.7375, 0.881], ["Mg", 0.4557, 0.7633, 0.1666], ["Mg", 0.4977, 0.3555, 0.0152], ["Mg", 0.7545, 0.7199, 0.8016], ["O", 0.5549, 0.288, 0.1741], ["O", 0.7899, 0.9074, 0.0163], ["N", 0.2114, 0.4742, 0.5086], ["Mg", 0.1272, 0.4546, 0.115], ["Mg", 0.0453, 0.3572, 0.8873], ["Ti", 0.3649, 0.5311, 0.1157], ["N", 0.6054, 0.2255, 0.6408], ["Mg", 0.1959, 0.7274, 0.0553], ["N", 0.8451, 0.4131, 0.1709], ["N", 0.5282, 0.5849, 0.5443], ["Ti", 0.2245, 0.067, 0.6966], ["Ti", 0.6365, 0.9201, 0.1171], ["O", 0.2832, 0.9659, 0.307], ["Mg", 0.9207, 0.5363, 0.287], ["Mg", 0.3723, 0.0062, 0.9158], ["O", 0.5857, 0.7315, 0.8367], ["O", 0.7022, 0.0377, 0.217], ["Ti", 0.8671, 0.5139, 0.0297], ["Mg", 0.4887, 0.2441, 0.7883], ["O", 0.3234, 0.6499, 0.7611], ["O", 0.4039, 0.6206, 0.2554], ["Mg", 0.7128, 0.6852, 0.2436], ["Mg", 0.0901, 0.6063, 0.8494], ["Mg", 0.6844, 0.3796, 0.2575], ["O", 0.4214, 0.884, 0.786], ["N", 0.0762, 0.2804, 0.0862], ["O", 0.2959, 0.7187, 0.5024], ["Ti", 0.7222, 0.1148, 0.6399], ["O", 0.5127, 0.8748, 0.528], ["N", 0.691, 0.9664, 0.7346]]}, "run_times": ["r²SCAN and HSE06 on the channel's crystal in our DFT code (8 atoms): 64 s on 16 vCPUs (AMD EPYC).", "melt, quench and vibrations of the glass with PET-MAD, 6 runs (126 atoms): 1,205 to 3,466 s each on 4 vCPUs (AMD EPYC, Intel Xeon).", "r²SCAN relaxation of the glass in our DFT code, 6 runs (126 atoms): 212 to 1,013 s each on 16 vCPUs (AMD EPYC, Intel Xeon).", "levels of the glass in our DFT code, once with HSE06 and twice with dielectric-dependent PBE0, 6 runs (126 atoms): 487 to 698 s each on 16 vCPUs (AMD EPYC, Intel Xeon).", "melt and quench of the insulator on the channel with PET-MAD, 10 runs (289 atoms): 868 to 2,065 s each on 16 vCPUs (AMD EPYC, Intel Xeon).", "r²SCAN relaxation of the stack in our DFT code, 10 runs (289 atoms): 389 to 1,651 s each on 16 vCPUs (AMD EPYC, Intel Xeon)."]}